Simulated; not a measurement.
{"material": "amorphous SiO₂/largely crystalline HfO₂ with an oxide layer of 75% P and 25% Al", "family": "dipole layers between amorphous silica and largely crystalline hafnia", "design": {"dopant": "P", "codopant": "Al", "share": 25}, "added_cations_1e14_per_cm2": {"Al": 1.81, "P": 5.44}, "method": "Learned potentials made this structure. NEP89 quenched the two films, and PET-MAD relaxed them, and then, with every mass set to 25 u, melted the middle of the stack at 5000 K, held it at 3200 K for 4.5 ps, cooled it to 1400 K in 9 ps and then to 100 K, and relaxed it. r²SCAN at 500 eV (PAW, Γ point, dipole correction) then relaxed it for up to 12 steps, towards 0.12 eV/Å. Atoms tagged 0 stayed where the potentials put them, and those tagged 2 moved as one body. The undoped stacks' and crystalline oxides' values were calculated beforehand in the DFT code, with the same PAW files. A threshold shift is the vacuum step of a blank, which is the same stack with a layer of HfO₂, less this stack's. In trials with P alone, no chain of bonds joined the silica to the hafnia in 3 of 16 cells. The shift of such a cell is that of two separate faces with the oxide between them, and not of a bonded gate stack.", "check_against_measurements": "This method missed its check: for six elements, differences between mean shifts were 0.32 V off, where 0.25 was allowed and predicting no change gives 0.44. That supports a large change's direction, and not its size. The other quantities are unchecked. Measured with Al alone, in other stacks: +40 mV for each 10¹⁴/cm² (Suarez-Segovia et al., IEEE Electron Device Letters), and +0.12 V for 0.56 nm of its oxide (Zheng et al., IEEE Transactions on Electron Devices, 2022). No measured shift was compared for P.", "limits": "There is no silicon channel, gate metal or fixed charge, and the layer was put at the interface by hand. The potentials have no explicit long-range electrostatics. PET-MAD's energies favour large dipoles more than r²SCAN's do, so it probably exaggerates differences between layers. The slab's free faces can set its gap. The melt's height is fixed by an assumed volume for each oxide, which the added thickness mostly repeats.", "note": "This is one small glass. Its step scatters from glass to glass by 0.6 to 1.2 V, depending on the layer, so only the mean of many is a prediction. A state's shares are as the DFT code divides it among the atoms, and another division would give other shares.", "zero_of_the_shifts": "The blank only adds HfO₂ to HfO₂, which should shift nothing, yet its vacuum step lies 0.26 ± 0.05 V from that of the stack with no layer, for an unknown cause. So the zero of these shifts is unsure by about that much, and those from the blank were mostly more negative than the measured ones.", "threshold_shift_of_all_cells_V": {"mean": -0.291, "standard_error": 0.093, "cells": 126, "mean_from_the_stack_with_no_layer": -0.027}, "r2SCAN": {"vacuum_step_hafnia_less_silica_eV": 0.171, "slab_gap_eV": 3.761, "highest_filled_state_shares": {"O": 0.93, "Si": 0.0, "Hf": 0.06, "Al": 0.0, "P": 0.0}, "lowest_empty_state_shares": {"O": 0.72, "Si": 0.27, "Hf": 0.0, "Al": 0.0, "P": 0.0}, "threshold_shift_V": -1.169, "largest_force_left_eV_per_angstrom": 0.114, "dopants": {"Al": {"effective_coordination_number": 3.78, "oxygen_bond_angstrom": 1.779, "share_of_its_oxygens_on_Si": 0.12, "share_of_its_oxygens_on_Hf": 0.62}, "P": {"effective_coordination_number": 3.94, "oxygen_bond_angstrom": 1.535, "share_of_its_oxygens_on_Si": 0.26, "share_of_its_oxygens_on_Hf": 0.61}}, "Si_O_Si_bridges": 44, "oxygens_on_one_Si": 8, "O_O_bonds": 0}, "structure_from_the_learned_potentials": {"cell_angstrom": [10.5, 10.5, 30.0], "elements": "O O Si Si Si Si O Si O O O Si O O O O O O O O Si Si Si Si O O O O O O O Si O O O O O O Si O Si O O O Si Si Si Si O O Si Si Si O O O Si O O O O O O Si Si Si O O O O O O Hf O O O Hf O Hf O O Hf Hf O Hf O O O O Hf O Hf Hf O O O O O O O O O O O O O O O O Hf O O Hf Hf O Hf O O O O Hf Hf Hf O Hf Hf Hf Hf O O O O O O Hf O O O O Hf Hf O O Hf O O O Al O O O O P P P O O O O O O P O O Al O P O P O", "tags": "01000011111001110101001001000010001001101101101111101111101100010011000011211122222122212221112211222121211111121222211212121221121122211211212111111111111111111111111111", "positions_angstrom": [[1.488, 1.186, 6.948], [3.632, 1.514, 9.797], [5.208, 3.607, 6.292], [2.001, 6.512, 8.513], [0.108, 1.765, 7.643], [2.524, 10.424, 6.722], [7.376, 4.5, 13.456], [7.906, 1.279, 11.366], [2.859, 3.202, 11.56], [3.711, 0.612, 12.252], [6.919, 2.06, 12.397], [10.142, 4.735, 7.943], [2.964, 9.984, 8.241], [10.042, 10.03, 9.92], [4.558, 9.607, 10.326], [8.364, 10.471, 14.084], [0.076, 7.246, 5.149], [8.942, 4.118, 11.581], [6.92, 10.474, 6.161], [5.16, 9.024, 12.958], [5.449, 0.636, 6.495], [6.545, 5.991, 6.434], [3.843, 4.505, 11.492], [3.738, 6.014, 6.157], [5.057, 3.62, 7.909], [6.721, 4.355, 10.142], [7.717, 6.801, 5.678], [5.443, 2.107, 5.816], [2.614, 6.814, 5.325], [1.752, 9.341, 5.791], [2.355, 7.185, 9.894], [5.653, 4.68, 8.972], [9.348, 0.839, 7.134], [1.266, 7.563, 7.517], [8.795, 7.901, 10.477], [9.539, 5.99, 7.122], [3.376, 6.123, 7.742], [2.79, 8.516, 12.033], [8.19, 3.761, 10.158], [9.103, 8.836, 6.264], [4.064, 9.546, 11.898], [0.194, 1.902, 9.257], [10.342, 3.314, 7.162], [9.494, 1.322, 11.74], [6.256, 3.303, 13.226], [9.23, 7.217, 6.078], [2.919, 1.617, 11.25], [5.208, 9.393, 14.564], [4.38, 4.917, 10.011], [7.946, 2.179, 9.992], [0.052, 0.935, 10.552], [4.172, 0.146, 9.12], [2.223, 7.109, 11.489], [9.861, 4.627, 13.836], [9.086, 4.479, 9.098], [0.612, 6.93, 11.744], [9.626, 7.517, 11.814], [7.96, 9.428, 8.358], [1.465, 0.928, 11.266], [7.564, 10.266, 10.884], [6.523, 4.466, 5.866], [3.907, 4.44, 5.729], [3.986, 0.092, 5.975], [8.536, 9.403, 9.868], [1.427, 7.761, 5.9], [8.323, 10.082, 6.932], [5.052, 4.056, 12.489], [3.012, 5.798, 12.045], [5.176, 6.732, 5.967], [1.083, 5.178, 8.553], [6.45, 5.825, 8.085], [5.37, 0.556, 8.114], [7.644, 1.934, 20.619], [4.24, 1.884, 16.361], [7.517, 4.237, 23.029], [1.563, 3.844, 16.787], [0.157, 7.742, 17.072], [9.296, 2.938, 21.035], [7.518, 8.018, 24.408], [0.522, 6.771, 22.826], [4.018, 4.242, 23.038], [5.768, 5.353, 23.312], [4.016, 8.02, 24.414], [9.4, 8.022, 20.926], [5.768, 0.109, 23.32], [0.518, 4.241, 23.038], [9.267, 1.472, 24.801], [3.852, 2.657, 18.858], [2.267, 1.476, 24.808], [4.017, 2.772, 24.432], [5.768, 1.474, 24.798], [4.028, 2.009, 20.813], [7.684, 6.551, 20.675], [5.872, 2.892, 14.738], [2.268, 9.169, 24.845], [2.268, 3.921, 24.851], [5.289, 0.564, 14.468], [8.658, 4.265, 16.879], [9.264, 3.917, 24.85], [0.52, 9.495, 23.028], [4.01, 1.523, 22.845], [8.921, 8.944, 17.635], [2.266, 6.726, 24.792], [5.13, 9.335, 17.671], [7.516, 1.519, 22.843], [9.357, 5.532, 21.217], [0.97, 1.985, 18.862], [7.244, 8.272, 19.718], [2.978, 10.121, 18.731], [7.924, 9.985, 16.21], [9.545, 8.662, 15.201], [4.006, 6.771, 22.828], [9.001, 9.483, 19.655], [0.52, 8.019, 24.413], [5.77, 9.165, 24.84], [2.268, 0.115, 23.326], [7.518, 9.492, 23.022], [4.653, 8.376, 20.476], [0.39, 0.03, 14.191], [4.016, 9.496, 23.028], [2.359, 2.27, 17.542], [0.517, 2.772, 24.433], [5.742, 9.591, 19.484], [9.269, 6.722, 24.78], [0.496, 2.025, 20.785], [9.268, 5.352, 23.312], [2.267, 5.359, 23.317], [3.976, 6.582, 20.66], [5.846, 5.822, 21.226], [5.771, 3.918, 24.851], [6.234, 4.017, 17.63], [2.167, 0.184, 20.98], [5.766, 6.724, 24.779], [0.519, 1.524, 22.846], [7.518, 2.77, 24.429], [2.283, 2.831, 21.195], [9.316, 0.422, 21.111], [9.266, 9.162, 24.838], [2.18, 5.705, 21.195], [0.456, 6.681, 20.659], [9.269, 0.109, 23.321], [5.519, 0.508, 21.056], [7.516, 6.765, 22.824], [10.397, 4.336, 15.881], [9.646, 0.71, 16.317], [0.093, 6.711, 18.73], [7.479, 0.339, 19.293], [5.059, 3.988, 18.953], [1.967, 8.317, 17.085], [7.772, 5.405, 18.97], [0.183, 2.458, 14.864], [6.566, 8.893, 15.267], [5.487, 1.609, 15.587], [7.702, 4.147, 18.087], [1.954, 9.65, 19.798], [1.661, 0.866, 16.168], [5.744, 3.104, 20.451], [4.249, 5.487, 19.085], [0.166, 6.225, 15.863], [2.077, 8.199, 20.309], [8.055, 2.875, 18.828], [9.606, 9.622, 14.025], [0.53, 9.771, 19.238], [9.772, 8.902, 12.672], [3.492, 9.138, 17.049], [3.862, 9.056, 15.33], [8.756, 4.901, 12.903], [8.659, 6.414, 12.553], [0.336, 1.08, 15.451], [6.709, 1.159, 16.395]]}, "structure_after_r2SCAN": {"cell_angstrom": [10.5, 10.5, 30.0], "elements": "O O Si Si Si Si O Si O O O Si O O O O O O O O Si Si Si Si O O O O O O O Si O O O O O O Si O Si O O O Si Si Si Si O O Si Si Si O O O Si O O O O O O Si Si Si O O O O O O Hf O O O Hf O Hf O O Hf Hf O Hf O O O O Hf O Hf Hf O O O O O O O O O O O O O O O O Hf O O Hf Hf O Hf O O O O Hf Hf Hf O Hf Hf Hf Hf O O O O O O Hf O O O O Hf Hf O O Hf O O O Al O O O O P P P O O O O O O P O O Al O P O P O", "tags": "01000011111001110101001001000010001001101101101111101111101100010011000011211122222122212221112211222121211111121222211212121221121122211211212111111111111111111111111111", "positions_angstrom": [[1.488, 1.186, 6.948], [3.651, 1.515, 9.801], [5.208, 3.607, 6.292], [2.001, 6.512, 8.513], [0.108, 1.765, 7.643], [2.524, 10.424, 6.722], [7.438, 4.492, 13.489], [7.934, 1.294, 11.364], [2.915, 3.19, 11.588], [3.742, 0.592, 12.252], [6.947, 2.088, 12.375], [10.142, 4.735, 7.943], [2.964, 9.984, 8.241], [10.057, 10.047, 9.9], [4.565, 9.599, 10.311], [8.373, 10.465, 14.088], [0.076, 7.246, 5.149], [8.96, 4.144, 11.578], [6.92, 10.474, 6.161], [5.202, 8.979, 12.918], [5.449, 0.636, 6.495], [6.545, 5.991, 6.434], [3.881, 4.507, 11.515], [3.738, 6.014, 6.157], [5.057, 3.62, 7.909], [6.73, 4.359, 10.129], [7.717, 6.801, 5.678], [5.443, 2.107, 5.816], [2.614, 6.814, 5.325], [1.752, 9.341, 5.791], [2.364, 7.169, 9.894], [5.653, 4.68, 8.972], [9.348, 0.839, 7.134], [1.266, 7.563, 7.517], [8.824, 7.91, 10.478], [9.539, 5.99, 7.122], [3.376, 6.123, 7.742], [2.808, 8.513, 12.02], [8.203, 3.777, 10.167], [9.103, 8.836, 6.264], [4.092, 9.528, 11.895], [0.216, 1.908, 9.249], [10.342, 3.314, 7.162], [9.521, 1.338, 11.729], [6.302, 3.314, 13.242], [9.23, 7.217, 6.078], [2.953, 1.61, 11.266], [5.322, 9.334, 14.53], [4.389, 4.909, 10.016], [7.976, 2.194, 9.986], [0.076, 0.943, 10.55], [4.172, 0.146, 9.12], [2.235, 7.103, 11.496], [9.939, 4.642, 13.816], [9.086, 4.494, 9.093], [0.626, 6.928, 11.742], [9.644, 7.534, 11.835], [7.96, 9.428, 8.358], [1.495, 0.932, 11.25], [7.586, 10.282, 10.876], [6.523, 4.466, 5.866], [3.907, 4.44, 5.729], [3.986, 0.092, 5.975], [8.555, 9.409, 9.872], [1.427, 7.761, 5.9], [8.323, 10.082, 6.932], [5.11, 4.088, 12.496], [3.034, 5.797, 12.044], [5.176, 6.732, 5.967], [1.083, 5.178, 8.553], [6.45, 5.825, 8.085], [5.37, 0.556, 8.114], [7.846, 1.826, 20.61], [4.303, 1.786, 16.301], [7.685, 4.094, 23.026], [1.665, 3.779, 16.793], [0.356, 7.69, 17.11], [9.485, 2.816, 21.045], [7.686, 7.875, 24.404], [0.69, 6.628, 22.823], [4.186, 4.1, 23.035], [5.936, 5.21, 23.309], [4.184, 7.878, 24.41], [9.597, 7.901, 20.901], [5.936, -0.034, 23.317], [0.686, 4.099, 23.035], [9.435, 1.329, 24.797], [4.014, 2.482, 18.842], [2.434, 1.334, 24.805], [4.185, 2.63, 24.428], [5.936, 1.331, 24.795], [4.192, 1.864, 20.813], [7.847, 6.451, 20.691], [5.916, 2.85, 14.729], [2.436, 9.026, 24.841], [2.435, 3.778, 24.848], [5.398, 0.503, 14.418], [8.809, 4.233, 16.88], [9.432, 3.774, 24.846], [0.688, 9.353, 23.025], [4.178, 1.381, 22.842], [9.049, 8.809, 17.642], [2.434, 6.584, 24.788], [5.406, 9.308, 17.607], [7.684, 1.376, 22.84], [9.514, 5.415, 21.2], [1.137, 1.853, 18.867], [7.417, 8.204, 19.786], [3.195, 9.958, 18.743], [7.952, 9.871, 16.291], [9.576, 8.621, 15.186], [4.174, 6.629, 22.824], [9.174, 9.37, 19.652], [0.687, 7.876, 24.41], [5.938, 9.022, 24.836], [2.436, -0.028, 23.322], [7.686, 9.349, 23.018], [4.798, 8.178, 20.32], [0.395, 0.022, 14.202], [4.184, 9.353, 23.025], [2.478, 2.196, 17.53], [0.685, 2.629, 24.429], [5.909, 9.484, 19.489], [9.437, 6.579, 24.777], [0.686, 1.902, 20.803], [9.436, 5.21, 23.309], [2.435, 5.216, 23.314], [4.149, 6.402, 20.652], [6.015, 5.676, 21.216], [5.939, 3.776, 24.847], [6.401, 3.912, 17.628], [2.3, 0.06, 20.944], [5.934, 6.582, 24.775], [0.687, 1.381, 22.842], [7.685, 2.627, 24.425], [2.469, 2.707, 21.197], [9.496, 0.303, 21.092], [9.434, 9.019, 24.835], [2.34, 5.562, 21.191], [0.629, 6.543, 20.657], [9.437, -0.034, 23.318], [5.665, 0.343, 21.055], [7.684, 6.623, 22.821], [10.53, 4.328, 15.88], [9.667, 0.62, 16.344], [0.311, 6.582, 18.701], [7.658, 0.241, 19.247], [5.222, 3.809, 18.946], [2.195, 8.2, 17.092], [7.909, 5.353, 18.955], [0.149, 2.427, 14.9], [6.686, 8.8, 15.19], [5.572, 1.538, 15.553], [7.861, 4.081, 18.096], [2.119, 9.506, 19.776], [1.676, 0.849, 16.162], [5.917, 2.946, 20.437], [4.375, 5.283, 19.09], [0.318, 6.214, 15.845], [2.224, 8.078, 20.335], [8.244, 2.824, 18.842], [9.608, 9.616, 14.046], [0.715, 9.612, 19.153], [9.797, 8.92, 12.669], [3.723, 9.023, 17.084], [4.002, 9.005, 15.343], [8.805, 4.91, 12.92], [8.684, 6.424, 12.572], [0.336, 1.048, 15.48], [6.785, 1.108, 16.367]]}, "run_times": ["melt and quench of 2 cells with the learned potential PET-MAD, 64 runs (170 atoms): 2,314 to 6,516 s each on 4 vCPUs (AMD EPYC, Intel Xeon).", "r²SCAN relaxation, 128 runs (170 atoms): 113 to 1,440 s each on 16 vCPUs (AMD EPYC, Intel Xeon).", "HSE06 single point, 3 runs (170 atoms): 576 to 967 s each on 16 vCPUs (AMD EPYC, Intel Xeon)."]}